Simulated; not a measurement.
{"film": "amorphous In–Ga–Zn oxide (In:Ga:Zn = 1:2:1)", "defect": "an oxygen vacancy", "method": "Plane-wave PAW DFT in VASP 6.6.1, with the potentials In_d, Ga_d_GW, Zn, O and H, at 450 eV, in a periodic amorphous cell of about 72 metal atoms, made self-consistent at the one k-point (¼, ¼, ¼). Each run begins with a rough one in PBEsol, which in a charged cell gives a BRMIX warning, as it starts from neutral atoms. Every run is a single point at a structure that r²SCAN relaxed in our DFT code, in a cell that a learned potential had quenched. A defect's structure is a minimum from a search about one site. It needn't be the lowest there, nor its charge the stable one. The cell has one defect for about 100 O, and a uniform background cancels any charge. Its O are matched to the perfect film's by the least movement, which also names any vacant site, and a distance from the defect is from the nearest of that site and its H. r²SCAN and LAK are meta-GGAs, and HSE06 is a screened hybrid. A hyperfine coupling, as ESR or ENDOR sees it, is between the cell's one unpaired electron and a nucleus, with the atoms at rest, scalar relativity and no spin–orbit coupling. It has an isotropic (Fermi contact) part and a dipolar one, and its principal values include both. The core's polarisation is included for O, and left out for the metals. The nuclear g-factors are 5.586 for ¹H, −0.758 for ¹⁷O, 1.231 for ¹¹⁵In, 1.344 for ⁶⁹Ga and 0.350 for ⁶⁷Zn, from PySCF's table. An atom's spin is that within its own sphere, so the atoms' spins add up to less than one, and H's small sphere holds only about 37% of a neutral H atom's. The spread is the share of the atoms over which the spin lies, by the participation ratio of their spins' sizes. The pattern's standard deviation is that in field of all the ESR lines together, resolved splittings included, from the couplings of all the cell's In, Ga and H, taken as those isotopes, over all directions, at a g of 2 and in a much greater field. It isn't one line's width, and where one nucleus gives most of it, ESR may see separate lines. In, Ga and Zn count as bonded to O within 2.65, 2.35 and 2.5 Å, and to H within 2.45, 2.2 and 2.25, and H to O within 1.3.", "film's_making": "The film is modelled by 8 cubic, periodic and stoichiometric cells of 171 atoms, with no surface and no hydrogen of their own. A learned potential cooled each from a melt, at 10 K/ps from 1,900 to 700 K, at no pressure. r²SCAN relaxed the cells to zero pressure, though a cube keeps a shear stress of about 1 GPa, and aged them: it put a vacancy (neutral, and +2) or a proton at each O, or a hydride beside each metal atom, relaxed, undid that and relaxed again, and kept any form that was over 0.04 eV lower with no O–O or metal–metal bond. A wider search can still find lower ones. A sputtered or ALD film isn't made so, and its structure may differ.", "known_errors": "Such a form is almost never the stable one, and many sites have none. Of about 2,100, 99% lay over the mean of the two neighbouring charges in HSE06, and a neutral H atom by 1.7 to 3.2 eV. In eight small radicals in r²SCAN, each element's largest principal values were on average within 3% of those of PySCF with all electrons. In another, whose spin lies in a p orbital of O, r²SCAN's isotropic part there was 50% too large, and HSE06's 4%. At a Zn with spin in its d shell, the core's term that is left out can exceed the isotropic coupling. In six defects' cells in r²SCAN, four k-points moved the largest isotropic coupling by at most 3%, though in three the gap closed, so a larger cell, which wasn't tried, might not hold the electron so. LAK's and HSE06's values are at r²SCAN's structure, and would differ at their own. No second code has repeated a film.", "lab_check": "Against the largest principal values at ten nuclei, of interstitial Zn in ZnSe, H in CaF₂, muonium in MgO and the radicals ZnH, GaO and InO, HSE06's median miss was 5%, with eight within 30%, which passes our bars of 15% and three quarters. r²SCAN's was 5%, and LAK's 6%. But the only Ga and In among them, in GaO and InO, were 46 and 68% too small in HSE06, 30 and 44% in r²SCAN, and 10 and 12% in LAK. We found no measured coupling of a vacancy, or in a film.", "series": "Hyperfine couplings: oxygen vacancies in amorphous In–Ga–Zn oxide (In:Ga:Zn = 1:2:1)", "cell": {"name": "cell 4, site 84", "atoms_with_no_defect": "In18 Ga36 Zn18 O99", "side_Å": 12.97, "film's_density_g/cm³": 5.66}, "charge": "+1", "metals_about_the_vacant_site_in_the_perfect_film": "Ga3", "atoms_within_4_Å_of_the_defect_or_described_below,_by_their_numbers_in_this_cell,_xyz_in_Å": "the vacant site: 0.00 0.00 0.00; Ga 53: 1.69 -0.05 -0.59; Ga 35: -0.34 -1.76 0.38; Ga 34: -1.36 2.00 0.09; O 86: 1.80 1.82 -0.40; O 100: -0.26 2.09 1.56; O 136: -2.06 -1.58 0.96; O 123: 1.56 -0.59 -2.30; O 98: 0.88 -2.31 1.58; O 147: -0.44 -2.69 -1.23; O 110: -0.61 2.64 -1.52; O 167: -2.93 1.05 -0.10; O 151: -1.18 0.23 -3.00; Ga 43: 1.55 2.56 1.31; O 159: 3.31 -0.60 0.10; Zn 63: -1.43 -1.64 -2.67; Zn 64: -3.29 -0.10 1.47; O 168: 2.56 1.29 2.21; Ga 49: 1.40 3.04 -1.80; O 102: -2.43 0.51 3.08; Ga 52: -3.05 -3.14 0.98; In 12: 0.61 0.35 -4.00", "electrons": "one more than O²⁻, OH⁻, H⁻ and H₂ need", "spin's_spread": {"r²SCAN": 0.046, "LAK": 0.046, "HSE06": 0.041}, "atom_with_the_most_spin_in_its_sphere": {"r²SCAN": "Ga 53", "LAK": "Ga 53", "HSE06": "Ga 53"}, "nuclei,_which_are_any_H_and_the_atoms_with_the_most_spin_or_contact_density": [{"nucleus": "⁶⁹Ga of atom 53", "neighbours": "O at 1.80, 1.85 and 1.89 Å; nearest metal Ga at 2.83 Å", "from_the_defect_Å": 1.79, "in_the_perfect_film": "O at 1.81, 1.85, 1.85 and 1.89 Å; nearest metal Ga at 3.10 Å", "moved_from_there_Å": 0.19, "spin_in_s,_p_and_d": {"r²SCAN": "0.062 0.085 0.012", "LAK": "0.063 0.085 0.011", "HSE06": "0.065 0.090 0.013"}, "isotropic_coupling_MHz": {"r²SCAN": 1176, "LAK": 1202, "HSE06": 1215}, "principal_values_MHz": {"r²SCAN": [1117, 1120, 1292], "LAK": [1138, 1140, 1327], "HSE06": [1153, 1155, 1338]}}, {"nucleus": "¹⁷O of atom 98", "neighbours_(and_how_many_O_each_metal_has)": "Ga at 1.80 Å (3 O), Ga at 1.80 Å (4 O)", "from_the_defect_Å": 2.93, "in_the_perfect_film": "Ga at 1.79 Å (4 O), Ga at 1.81 Å (4 O)", "moved_from_there_Å": 0.11, "spin_in_s,_p_and_d": {"r²SCAN": "0.006 0.101 0.000", "LAK": "0.006 0.105 0.000", "HSE06": "0.006 0.095 0.000"}, "isotropic_coupling_MHz": {"r²SCAN": -49.0, "LAK": -53.2, "HSE06": -45.6}, "principal_values_MHz": {"r²SCAN": [-28.5, -29.4, -89.2], "LAK": [-33.4, -34.5, -91.7], "HSE06": [-26.0, -26.8, -84.1]}}, {"nucleus": "⁶⁹Ga of atom 35", "neighbours": "O at 1.80, 1.82 and 1.86 Å; nearest metal Ga at 2.83 Å", "from_the_defect_Å": 1.83, "in_the_perfect_film": "O at 1.81, 1.81, 1.87 and 1.89 Å; nearest metal Zn at 3.05 Å", "moved_from_there_Å": 0.16, "spin_in_s,_p_and_d": {"r²SCAN": "0.027 0.056 0.017", "LAK": "0.025 0.054 0.017", "HSE06": "0.028 0.060 0.018"}, "isotropic_coupling_MHz": {"r²SCAN": 488, "LAK": 465, "HSE06": 490}, "principal_values_MHz": {"r²SCAN": [442, 446, 575], "LAK": [417, 419, 559], "HSE06": [443, 446, 582]}}, {"nucleus": "¹⁷O of atom 123", "neighbours_(and_how_many_O_each_metal_has)": "Ga at 1.80 Å (3 O), Zn at 1.94 Å (4 O), In at 2.17 Å (6 O)", "from_the_defect_Å": 2.84, "in_the_perfect_film": "Ga at 1.81 Å (4 O), Zn at 1.93 Å (4 O), In at 2.15 Å (6 O)", "moved_from_there_Å": 0.07, "spin_in_s,_p_and_d": {"r²SCAN": "0.005 0.068 0.000", "LAK": "0.005 0.069 0.000", "HSE06": "0.005 0.065 0.000"}, "isotropic_coupling_MHz": {"r²SCAN": -40.4, "LAK": -43.1, "HSE06": -39.6}, "principal_values_MHz": {"r²SCAN": [-26.4, -26.8, -68.0], "LAK": [-29.6, -30.3, -69.3], "HSE06": [-26.2, -26.6, -66.0]}}, {"nucleus": "⁶⁹Ga of atom 52", "neighbours": "O at 1.83, 1.83, 1.84 and 1.86 Å; nearest metal Zn at 3.09 Å", "from_the_defect_Å": 4.48, "in_the_perfect_film": "O at 1.82, 1.82, 1.84 and 1.87 Å; nearest metal Ga at 3.09 Å", "moved_from_there_Å": 0.14, "spin_in_s,_p_and_d": {"r²SCAN": "0.001 0.001 0.001", "LAK": "0.001 0.002 0.001", "HSE06": "0.001 0.001 0.001"}, "isotropic_coupling_MHz": {"r²SCAN": 23.4, "LAK": 22.0, "HSE06": 19.7}, "principal_values_MHz": {"r²SCAN": [21.9, 22.1, 26.0], "LAK": [20.4, 20.5, 25.0], "HSE06": [18.4, 18.5, 22.2]}}, {"nucleus": "¹¹⁵In of atom 12", "neighbours": "O at 2.05, 2.15, 2.16, 2.17, 2.31 and 2.42 Å; nearest metal Zn at 3.13 Å", "from_the_defect_Å": 4.06, "in_the_perfect_film": "O at 2.05, 2.14, 2.15, 2.15, 2.32 and 2.49 Å; nearest metal Zn at 3.14 Å", "moved_from_there_Å": 0.03, "spin_in_s,_p_and_d": {"r²SCAN": "0.001 0.000 0.001", "LAK": "0.000 0.000 0.000", "HSE06": "0.001 0.000 0.000"}, "isotropic_coupling_MHz": {"r²SCAN": 18.5, "LAK": 12.7, "HSE06": 18.7}, "principal_values_MHz": {"r²SCAN": [17.2, 17.9, 20.3], "LAK": [11.6, 12.2, 14.5], "HSE06": [17.5, 18.0, 20.6]}}], "ESR_pattern's_standard_deviation_mT": {"whole": {"r²SCAN": 51.1, "LAK": 51.7, "HSE06": 52.6}, "without_the_nucleus_that_adds_most": {"r²SCAN": 19.8, "LAK": 18.9, "HSE06": 19.9}}, "run_times": ["r²SCAN single point with spin, and hyperfine couplings, in VASP (170 atoms): 2,194 s on 16 vCPUs (AMD EPYC).", "LAK single point with spin, and hyperfine couplings, in VASP (170 atoms): 2,634 s on 16 vCPUs (AMD EPYC).", "HSE06 single point with spin, and hyperfine couplings, in VASP (170 atoms): 3,577 s on 32 vCPUs (AMD EPYC)."]}